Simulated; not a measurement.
{"material": "amorphous SiO₂/largely crystalline HfO₂ with an oxide layer of 75% Li and 25% Dy", "family": "dipole layers between amorphous silica and largely crystalline hafnia", "design": {"dopant": "Li", "codopant": "Dy", "share": 25}, "added_cations_1e14_per_cm2": {"Dy": 1.81, "Li": 5.44}, "method": "Learned potentials made this structure. NEP89 quenched the two films, and PET-MAD relaxed them, and then, with every mass set to 25 u, melted the middle of the stack at 5000 K, held it at 3200 K for 4.5 ps, cooled it to 1400 K in 9 ps and then to 100 K, and relaxed it. r²SCAN in our DFT code at 500 eV (PAW, Γ point, dipole correction) then relaxed it for up to 12 steps, towards 0.12 eV/Å. Atoms tagged 0 stayed where the potentials put them, and those tagged 2 moved as one body. The undoped stacks' and crystalline oxides' values were calculated beforehand in our DFT code, with the same PAW files. A threshold shift is the vacuum step of a blank, which is the same stack with a layer of HfO₂, less this stack's. The learned potential is poor for open 4f shells, so it melted Y in place of Dy, and only the DFT relaxation tells the two apart. There Dy is trivalent, with its 4f electrons held in the core, so their levels are left out of the gap.", "check_against_measurements": "This method missed its check: for six elements, differences between mean shifts were 0.32 V off, where 0.25 was allowed and predicting no change gives 0.44. That supports a large change's direction, and not its size. The other quantities are unchecked. Measured with Dy alone, in other stacks: about −0.25 V from a 1 nm cap, of which an unknown share reached the interface (Van Elshocht et al., Journal of Vacuum Science and Technology B 27, 209, 2009). No measured shift was compared for Li.", "limits": "There is no silicon channel, gate metal or fixed charge, and the layer was put at the interface by hand. The potentials have no explicit long-range electrostatics. PET-MAD's energies favour large dipoles more than r²SCAN's do, so it probably exaggerates differences between layers. The slab's free faces can set its gap. The melt's height is fixed by an assumed volume for each oxide, which the added thickness mostly repeats.", "note": "This is one small glass. Its step scatters from glass to glass by 0.6 to 1.2 V, depending on the layer, so only the mean of many is a prediction. A state's shares are as our DFT code divides it among the atoms, and another division would give other shares.", "caution": "Some of these results are doubtful; see the notes after them.", "zero_of_the_shifts": "The blank only adds HfO₂ to HfO₂, which should shift nothing, yet its vacuum step lies 0.26 ± 0.05 V from that of the stack with no layer, for an unknown cause. So the zero of these shifts is unsure by about that much, and those from the blank were mostly more negative than the measured ones.", "threshold_shift_of_all_cells_V": {"mean": -0.707, "standard_error": 0.075, "cells": 128, "mean_from_the_stack_with_no_layer": -0.443}, "r2SCAN": {"vacuum_step_hafnia_less_silica_eV": -1.187, "slab_gap_eV": 4.025, "highest_filled_state_shares": {"Si": 0.02, "O": 0.94, "Hf": 0.01, "Li": 0.03, "Dy": 0.01}, "lowest_empty_state_shares": {"Si": 0.0, "O": 0.4, "Hf": 0.6, "Li": 0.0, "Dy": 0.0}, "threshold_shift_V": -0.321, "largest_force_left_eV_per_angstrom": 0.058, "dopants": {"Dy": {"effective_coordination_number": 4.74, "oxygen_bond_angstrom": 2.223, "share_of_its_oxygens_on_Si": 0.75, "share_of_its_oxygens_on_Hf": 0.25}, "Li": {"effective_coordination_number": 2.79, "oxygen_bond_angstrom": 1.918, "share_of_its_oxygens_on_Si": 0.75, "share_of_its_oxygens_on_Hf": 0.56}}, "Si_O_Si_bridges": 38, "oxygens_on_one_Si": 20, "O_O_bonds": 0}, "structure_from_the_learned_potentials": {"cell_angstrom": [10.5, 10.5, 28.0], "elements": "Si O O O O O O Si O Si O O Si O Si Si O O O O O O O Si O Si Si Si O Si O O Si O Si O O O Si Si O O O O O O Si Si O O O O O O Si Si O O O O O Si Si O O O O Si O Si O Si O Hf Hf O Hf Hf Hf O O Hf Hf O O Hf Hf O Hf O O O O O O O Hf O Hf Hf O O O Hf O O O O O O Hf O O Hf O O O Hf O O O Hf O O O Hf O Hf O O O O O O O Hf Hf O Hf Hf O O O O Li Li O O O Dy Dy Li O Li O O Li Li", "tags": "00010101010100010110011010101001110000010110100111100011001011001011111012222121222122121121212221111221221122111111122222211221112121211221211111111111111111", "positions_angstrom": [[4.192, 7.309, 6.244], [10.113, 2.678, 6.92], [5.676, 0.878, 5.122], [4.297, 4.971, 12.179], [7.445, 2.252, 6.628], [3.653, 6.856, 14.002], [2.158, 2.069, 6.399], [5.134, 8.675, 11.718], [2.629, 6.923, 6.017], [10.132, 4.322, 13.368], [1.363, 6.406, 8.345], [2.309, 5.792, 10.676], [7.486, 5.762, 8.579], [6.693, 7.176, 8.465], [5.198, 10.013, 5.941], [8.926, 0.21, 9.664], [8.448, 8.192, 6.378], [7.744, 5.251, 10.038], [8.726, 9.087, 12.969], [10.499, 6.681, 5.977], [5.989, 3.708, 5.254], [3.646, 3.471, 10.122], [2.04, 8.464, 9.896], [3.377, 1.341, 7.194], [8.366, 0.518, 11.13], [1.363, 6.176, 6.717], [7.744, 10.239, 12.433], [5.959, 2.256, 6.004], [3.557, 2.537, 15.533], [1.162, 3.162, 7.08], [6.44, 9.789, 6.962], [8.961, 4.937, 14.446], [1.487, 6.884, 9.848], [6.298, 9.741, 11.97], [8.837, 1.728, 7.225], [5.156, 6.067, 5.885], [8.263, 9.516, 8.781], [6.666, 4.734, 7.624], [5.213, 7.354, 9.082], [0.844, 3.131, 17.804], [4.788, 8.552, 5.338], [2.843, 0.447, 13.994], [4.708, 5.947, 9.724], [4.737, 2.256, 7.104], [10.499, 0.185, 14.667], [1.644, 3.34, 8.636], [6.424, 5.077, 6.03], [3.72, 0.937, 15.249], [7.507, 9.611, 15.366], [3.128, 0.017, 16.479], [7.644, 4.244, 19.253], [8.926, 6.031, 7.895], [8.643, 1.626, 8.832], [3.774, 10.405, 6.61], [6.924, 0.596, 15.028], [4.838, 6.146, 13.201], [4.245, 7.67, 7.842], [7.83, 5.786, 5.53], [5.041, 8.627, 10.046], [1.404, 4.589, 6.394], [0.549, 7.717, 14.916], [0.684, 8.981, 10.747], [8.938, 6.659, 6.384], [8.978, 0.225, 6.612], [10.343, 2.739, 13.641], [2.813, 1.052, 8.692], [0.079, 7.408, 10.581], [2.44, 2.418, 9.719], [10.448, 10.152, 9.896], [3.762, 5.006, 10.667], [5.629, 7.228, 12.241], [8.029, 9.513, 7.17], [4.202, 9.922, 19.272], [9.527, 1.551, 22.451], [4.279, 9.384, 21.35], [0.78, 7.945, 22.875], [6.028, 1.549, 22.452], [9.514, 9.063, 14.866], [9.527, 6.8, 22.45], [4.321, 4.319, 19.191], [2.529, 8.268, 21.058], [7.777, 9.387, 21.353], [2.528, 6.797, 22.447], [5.523, 1.994, 17.912], [0.774, 5.504, 22.817], [0.778, 4.134, 21.348], [7.561, 8.392, 17.296], [7.773, 5.507, 22.824], [2.755, 6.087, 18.589], [0.253, 6.376, 17.695], [7.779, 2.699, 22.877], [0.979, 9.416, 12.243], [6.028, 3.02, 21.062], [7.498, 0.913, 13.53], [7.779, 7.948, 22.878], [4.277, 7.945, 22.876], [7.776, 4.137, 21.351], [0.739, 3.958, 16.429], [2.604, 9.613, 18.139], [6.059, 0.263, 18.788], [7.647, 1.771, 15.925], [2.528, 3.017, 21.056], [4.276, 2.696, 22.876], [7.245, 5.562, 15.588], [7.773, 0.258, 22.826], [9.516, 0.298, 20.866], [7.802, 9.493, 19.201], [3.71, 9.096, 12.211], [0.78, 2.696, 22.875], [2.523, 0.293, 20.865], [4.082, 3.361, 17.319], [10.202, 1.956, 17.835], [5.312, 0.65, 15.047], [10.429, 5.883, 15.702], [1.716, 1.841, 10.981], [5.959, 5.465, 14.147], [9.375, 9.473, 17.084], [0.778, 9.384, 21.349], [9.526, 8.272, 21.062], [6.023, 0.296, 20.866], [0.774, 0.254, 22.819], [4.278, 4.134, 21.349], [2.524, 5.543, 20.864], [6.036, 4.31, 16.976], [8.603, 7.139, 15.793], [6.028, 6.797, 22.451], [6.022, 5.546, 20.864], [5.999, 5.77, 18.674], [3.148, 5.088, 16.956], [6.278, 6.804, 16.852], [4.278, 0.254, 22.821], [2.331, 2.464, 18.059], [6.029, 8.27, 21.062], [5.964, 9.503, 17.357], [9.515, 5.547, 20.865], [7.488, 2.915, 17.592], [9.522, 0.196, 18.651], [9.527, 3.021, 21.062], [2.528, 1.548, 22.449], [9.344, 5.538, 18.743], [4.277, 5.503, 22.82], [0.842, 9.866, 19.147], [9.749, 4.646, 11.875], [0.616, 4.158, 19.125], [8.576, 3.804, 10.757], [3.414, 9.646, 9.415], [7.836, 1.43, 18.845], [4.464, 6.907, 19.04], [7.846, 6.861, 18.791], [1.056, 1.112, 12.922], [2.438, 8.599, 13.874], [2.649, 1.742, 19.676], [2.435, 7.805, 17.677], [9.629, 1.851, 15.144], [8.659, 4.619, 16.992], [0.912, 5.11, 14.069], [9.058, 6.153, 11.098], [2.221, 4.147, 15.129]]}, "structure_after_r2SCAN": {"cell_angstrom": [10.5, 10.5, 28.0], "elements": "Si O O O O O O Si O Si O O Si O Si Si O O O O O O O Si O Si Si Si O Si O O Si O Si O O O Si Si O O O O O O Si Si O O O O O O Si Si O O O O O Si Si O O O O Si O Si O Si O Hf Hf O Hf Hf Hf O O Hf Hf O O Hf Hf O Hf O O O O O O O Hf O Hf Hf O O O Hf O O O O O O Hf O O Hf O O O Hf O O O Hf O O O Hf O Hf O O O O O O O Hf Hf O Hf Hf O O O O Li Li O O O Dy Dy Li O Li O O Li Li", "tags": "00010101010100010110011010101001110000010110100111100011001011001011111012222121222122121121212221111221221122111111122222211221112121211221211111111111111111", "positions_angstrom": [[4.192, 7.309, 6.244], [10.113, 2.678, 6.92], [5.676, 0.878, 5.122], [4.255, 5.015, 12.2], [7.445, 2.252, 6.628], [3.609, 6.94, 13.988], [2.158, 2.069, 6.399], [5.114, 8.71, 11.72], [2.629, 6.923, 6.017], [10.09, 4.47, 13.425], [1.363, 6.406, 8.345], [2.292, 5.832, 10.679], [7.486, 5.762, 8.579], [6.693, 7.176, 8.465], [5.198, 10.013, 5.941], [8.901, 0.221, 9.671], [8.448, 8.192, 6.378], [7.716, 5.289, 10.054], [8.688, 9.216, 13.032], [10.499, 6.681, 5.977], [5.989, 3.708, 5.254], [3.627, 3.497, 10.139], [2.025, 8.504, 9.899], [3.377, 1.341, 7.194], [8.314, 0.548, 11.124], [1.363, 6.176, 6.717], [7.688, 10.332, 12.459], [5.959, 2.256, 6.004], [3.474, 2.728, 15.539], [1.162, 3.162, 7.08], [6.44, 9.789, 6.962], [8.919, 5.086, 14.495], [1.472, 6.921, 9.842], [6.255, 9.79, 12.01], [8.837, 1.728, 7.225], [5.156, 6.067, 5.885], [8.263, 9.516, 8.781], [6.666, 4.734, 7.624], [5.213, 7.354, 9.082], [0.755, 3.312, 17.836], [4.788, 8.552, 5.338], [2.807, 0.579, 14.006], [4.7, 5.959, 9.737], [4.737, 2.256, 7.104], [10.45, 0.345, 14.707], [1.644, 3.34, 8.636], [6.424, 5.077, 6.03], [3.666, 1.128, 15.258], [7.446, 9.803, 15.388], [3.082, 0.248, 16.514], [7.544, 4.442, 19.274], [8.926, 6.031, 7.895], [8.643, 1.626, 8.832], [3.774, 10.405, 6.61], [6.875, 0.789, 15.028], [4.792, 6.2, 13.211], [4.245, 7.67, 7.842], [7.83, 5.786, 5.53], [5.054, 8.635, 10.049], [1.404, 4.589, 6.394], [0.524, 7.896, 14.977], [0.675, 9.02, 10.764], [8.938, 6.659, 6.384], [8.978, 0.225, 6.612], [10.373, 2.895, 13.698], [2.813, 1.052, 8.692], [0.066, 7.449, 10.584], [2.438, 2.426, 9.72], [10.426, 10.184, 9.918], [3.739, 5.036, 10.677], [5.602, 7.266, 12.253], [8.029, 9.513, 7.17], [4.095, 10.12, 19.286], [9.414, 1.771, 22.473], [4.166, 9.604, 21.372], [0.667, 8.165, 22.896], [5.915, 1.769, 22.474], [9.472, 9.222, 14.932], [9.414, 7.02, 22.472], [4.221, 4.505, 19.206], [2.416, 8.488, 21.08], [7.664, 9.607, 21.375], [2.416, 7.017, 22.469], [5.433, 2.193, 17.919], [0.662, 5.725, 22.839], [0.665, 4.354, 21.37], [7.453, 8.599, 17.311], [7.66, 5.727, 22.846], [2.633, 6.305, 18.58], [0.223, 6.55, 17.766], [7.666, 2.919, 22.899], [0.964, 9.472, 12.26], [5.915, 3.24, 21.084], [7.432, 1.052, 13.508], [7.666, 8.169, 22.9], [4.164, 8.166, 22.898], [7.664, 4.357, 21.373], [0.666, 4.143, 16.466], [2.498, 9.855, 18.153], [5.951, 0.462, 18.803], [7.595, 1.97, 15.923], [2.415, 3.237, 21.078], [4.163, 2.916, 22.898], [7.19, 5.736, 15.615], [7.66, 0.478, 22.848], [9.403, 0.518, 20.888], [7.691, 9.693, 19.216], [3.679, 9.151, 12.179], [0.668, 2.916, 22.897], [2.411, 0.513, 20.887], [3.995, 3.567, 17.334], [10.132, 2.119, 17.841], [5.262, 0.866, 15.052], [10.382, 6.071, 15.744], [1.709, 1.846, 10.98], [5.908, 5.544, 14.177], [9.291, 9.658, 17.112], [0.666, 9.604, 21.371], [9.414, 8.492, 21.084], [5.91, 0.517, 20.888], [0.662, 0.475, 22.841], [4.165, 4.355, 21.371], [2.412, 5.763, 20.886], [5.952, 4.509, 16.994], [8.555, 7.317, 15.823], [5.915, 7.018, 22.472], [5.909, 5.766, 20.886], [5.896, 5.973, 18.688], [3.064, 5.3, 16.966], [6.207, 6.999, 16.857], [4.166, 0.475, 22.843], [2.249, 2.664, 18.089], [5.916, 8.49, 21.084], [5.873, 9.727, 17.354], [9.403, 5.767, 20.887], [7.39, 3.102, 17.608], [9.421, 0.383, 18.673], [9.415, 3.242, 21.084], [2.415, 1.768, 22.471], [9.24, 5.749, 18.768], [4.165, 5.724, 22.842], [0.731, 10.062, 19.182], [9.681, 4.757, 11.932], [0.49, 4.322, 19.153], [8.435, 3.889, 10.922], [3.422, 9.72, 9.551], [7.738, 1.625, 18.852], [4.356, 7.091, 19.052], [7.747, 7.065, 18.817], [1.006, 1.21, 12.948], [2.428, 8.703, 13.887], [2.56, 1.966, 19.717], [2.366, 8.049, 17.697], [9.647, 2.026, 15.22], [8.587, 4.817, 17.029], [0.851, 5.303, 14.102], [9.03, 6.228, 11.08], [2.138, 4.295, 15.134]]}, "notes_on_the_results": {"known_limit": "Where our DFT code holds a lanthanide's 4f shell in the core, it uses pslibrary's PAW files with an added f projector. That projector was set by agreement with VASP, so a repeat in VASP isn't wholly independent. "}, "run_times": ["melt and quench of 2 cells with the learned potential PET-MAD, 64 runs (158 atoms): 2,567 to 4,824 s each on 4 vCPUs (AMD EPYC, Intel Xeon).", "r²SCAN relaxation in our DFT code, 128 runs (158 atoms): 110 to 700 s each on 16 vCPUs (AMD EPYC, Intel Xeon).", "HSE06 single point in our DFT code, 4 runs (158 atoms): 462 to 659 s each on 16 vCPUs (AMD EPYC)."]}